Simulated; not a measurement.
{"formula": "Pt2Ag2Au5", "space_group": "P-1", "property": "plasma frequency and Fermi velocity", "method": {"name": "r²SCAN", "program": "The DFT code and BoltzTraP2 26.3.1", "known_error": "In our tests on 28 metals, its plasma frequencies missed the measured ones by 13% in the median and were mostly too high, most of all in the magnets Fe and FeSn, at 1.7 and 2.6 times the measured."}, "notes": ["BoltzTraP2 interpolated the bands from 16429 irreducible k-points. The sums over the Fermi surface are at 300 K, without spin–orbit coupling. The plasma frequency is Drude's, unscreened. All electrons are taken to have one mean free path λ, which isn't calculated. Correlations that make electrons heavier are left out."], "structure": {"cell": {"a": 4.969, "b": 4.976, "c": 7.615, "alpha": 71.56, "beta": 71.15, "gamma": 60.06}, "sites": [["Pt", "2i", 0.337, 0.331, 0.9986], ["Ag", "2i", 0.11, 0.7766, 0.6687], ["Au", "1a", 0, 0, 0], ["Au", "2i", 0.2244, 0.5501, 0.3317], ["Au", "2i", 0.4476, 0.1129, 0.6671]], "relaxed_in": "r²SCAN", "starting_structure": "a calculated one from the Alexandria database"}, "values": {"plasma_frequency_eV": 6.28, "rms_fermi_velocity_1e5_m_per_s": 8.61, "resistivity_times_mean_free_path_1e-16_ohm_m2": 11.1, "lowest_plasma_frequency_eV": 5.85, "highest_plasma_frequency_eV": 6.51, "resistivity_times_mean_free_path_along_best_axis_1e-16_ohm_m2": 10.2, "resistivity_times_mean_free_path_along_worst_axis_1e-16_ohm_m2": 13.5}, "ground_state": {"method": "r²SCAN", "program": "dft", "energy_above_hull_meV_per_atom": 19, "magnetic_order": "none"}, "notes_on_the_results": {"notes": ["The plasma frequency is 6.51 eV at 16° from the normal to the ac plane, 6.44 at 13° from a and 5.85 at 13° from the normal to the ab plane, with a root mean square of 6.28. On their own k-mesh, these sums have 0.34 states per eV and atom at the Fermi level.", "The resistivity times λ is 10.2 × 10⁻¹⁶ Ω m² at 18° from the normal to the ac plane, 10.3 at 13° from a and 13.5 at 8° from the normal to the ab plane, with a harmonic mean of 11.1."]}, "run_times": {"this_property": ["r²SCAN single point with band energies, 30 runs (9 atoms, 320 k-points): from 17 s (bands at 320 k-points) to 32 s (bands at 1,027 k-points) on 16 vCPUs, summing to 13 min.", "BoltzTraP2, band interpolation and Boltzmann transport, 3 runs (9 atoms): from 18 s (6 bands, 729 irreducible k-points) to 29 s (6 bands, 2,004 irreducible k-points) on 4 vCPUs (AMD EPYC), summing to 68 s.", "BoltzTraP2, band interpolation and Boltzmann transport, 2 runs (9 atoms, 6 bands): 1.9 min (5,748 irreducible k-points) and 15 min (16,429 irreducible k-points) on 32 vCPUs (AMD EPYC).", "Together these used 12 vCPU-hours."]}}